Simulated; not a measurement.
{"formula": "Ba2Ti3Ir4O18", "space_group": "P2_1/c", "property": "effective masses", "method": {"name": "r²SCAN without spin–orbit coupling or phonons, as the bare bands' conductivity masses, averaged over each edge's carriers at 300 K", "program": "The DFT code and BoltzTraP2 26.3.1"}, "notes": ["A carrier's mass is the harmonic mean over directions.", "The distance to the next band is the least at one k-point, among the states within 0.1 eV of the edge.", "Spin–orbit coupling on its heavy atoms can change the masses markedly.", "The moments are held in their order, which a real crystal may have lost at 300 K. Another order, even of nearly the same energy, can halve or double a heavy mass.", "The remaining notes are on the crystal's structure and ground state.", "The magnetic orders were compared without spin–orbit coupling, which is strong on Ir, and can change which is lowest.", "r²SCAN can choose the wrong magnetic order, or give one to a crystal that really has none."], "caution": "Some of these results are doubtful; see the notes after them.", "structure": {"cell": {"a": 9.812, "b": 10.056, "c": 7.076, "beta": 110.68}, "sites": [["Ba", "4e", 0.196, 0.09, 0.6325], ["Ti", "2a", 0, 0, 0], ["Ti", "4e", 0.3862, 0.0115, 0.2662], ["Ir", "4e", 0.1146, 0.7491, 0.7308], ["Ir", "4e", 0.492, 0.7456, 0.4964], ["O", "4e", 0.0221, 0.5881, 0.2667], ["O", "4e", 0.0671, 0.165, 0.9136], ["O", "4e", 0.1054, 0.6652, 0.9771], ["O", "4e", 0.1944, 0.5682, 0.6687], ["O", "4e", 0.3029, 0.6915, 0.3602], ["O", "4e", 0.3236, 0.1736, 0.3604], ["O", "4e", 0.4025, 0.0879, 0.0441], ["O", "4e", 0.4177, 0.5782, 0.0506], ["O", "4e", 0.495, 0.6583, 0.7505]], "relaxed_in": "r²SCAN", "starting_structure": "a guess, made by putting other elements into another crystal's structure, and relaxing or resizing it with learned potentials"}, "values": {"electron_mass_mₑ": 11, "electron_masses_by_direction_mₑ": {"at 12° from the normal to the bc plane": 5.4, "along b": 22, "at 12° from c": 30}, "electron_density_of_states_mass_mₑ": 14, "effective_density_of_conduction_states_at_300_K_per_cm3": 1.4e+21, "distance_to_the_next_conduction_band_of_its_spin_eV": 0.0, "hole_mass_mₑ": 4.5, "hole_masses_by_direction_mₑ": {"along c": 1.8, "along b": 13, "normal to the bc plane": 34}, "hole_density_of_states_mass_mₑ": 6.8, "effective_density_of_valence_states_at_300_K_per_cm3": 4.5e+20, "distance_to_the_next_valence_band_of_its_spin_eV": 0.0}, "ground_state": {"method": "r²SCAN", "program": "dft", "energy_above_hull_meV_per_atom": 3, "magnetic_order": "antiferromagnetic"}, "notes_on_the_results": {"notes": ["The gap of these bands, 0.41 eV, is well under HSE06's, 1.50, but HSE06 can overstate the gaps of such compounds, so either may be the nearer.", "The real crystal may be a metal, without these band edges.", "The magnetic cell is twice as large as the crystal's primitive cell. That folds the bands, so the next band can be the same one, brought from another wavevector.", "The remaining notes are on the crystal's structure and ground state.", "The ground state's band edges weren't searched for again with spin–orbit coupling, so its gap with that may be too wide.", "Without a U, the gap in r²SCAN of a compound with moments on an open d shell can be several times too narrow.", "By the formula's charges, its Ir has four 5d electrons, and in an octahedron spin–orbit coupling usually leaves such an ion with no moment (J = 0). So the real crystal may well have no moments on Ir, and no order of them. In our tests K₂OsBr₆ and Ba₂YIrO₆ kept their moments even with the coupling, though both are really non-magnetic (Warzanowski et al., doi:10.1103/PhysRevB.108.125120, 2023; and Hammerath et al., arXiv:1707.06027, 2017)."], "on_the_method": {"known_error": "We have no test on magnets or on bands as narrow as its electrons' and holes', whose masses depend strongly on the functional, and whose real carriers often hop as small polarons."}}, "run_times": {"this_property": ["r²SCAN single point with band energies, 12 runs (108 atoms, 36 k-points, spin-polarised): from 96 s (bands at 2 k-points) to 14 min (bands at 129 k-points) on 16 vCPUs, summing to 80 min.", "BoltzTraP2, band interpolation and Boltzmann transport (108 atoms, 64 bands, 453 irreducible k-points): 23 s on 4 vCPUs (AMD EPYC).", "Together these used 21 vCPU-hours."]}}